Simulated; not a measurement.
{"formula": "CrAl3", "space_group": "C2/m", "property": "plasma frequency and Fermi velocity", "method": {"name": "r²SCAN", "program": "The DFT code and BoltzTraP2 26.3.1", "known_error": "In our tests on 28 metals, its plasma frequencies missed the measured ones by 13% in the median and were mostly too high, most of all in the magnets Fe and FeSn, at 1.7 and 2.6 times the measured."}, "notes": ["BoltzTraP2 interpolated the bands from 891 irreducible k-points. The sums over the Fermi surface are at 300 K, without spin–orbit coupling. The plasma frequency is Drude's, unscreened. All electrons are taken to have one mean free path λ, which isn't calculated. Correlations that make electrons heavier are left out.", "These are the figures of the magnetic order that is given, and can change much with that order.", "The remaining notes are on the crystal's structure and ground state.", "r²SCAN puts the magnetic metals Cr, Fe and Co too low in energy beside many of their compounds, so one that has been made can seem unstable, most of all where that element is among its competing phases.", "r²SCAN can give a metal moments that are too large, or that the real one lacks, and can choose the wrong order."], "caution": "The crystal's structure or ground state is in some doubt; see the notes after the results.", "values": {"plasma_frequency_eV": 2.59, "rms_fermi_velocity_1e5_m_per_s": 3.2, "resistivity_times_mean_free_path_1e-16_ohm_m2": 25.7, "lowest_plasma_frequency_eV": 1.79, "highest_plasma_frequency_eV": 3.48, "resistivity_times_mean_free_path_along_best_axis_1e-16_ohm_m2": 15.3, "resistivity_times_mean_free_path_along_worst_axis_1e-16_ohm_m2": 50.2}, "structure": {"cell": {"a": 16.126, "b": 3.777, "c": 8.026, "beta": 104.37}, "sites": [["Cr", "4i", 0.0676, 0, 0.1641], ["Cr", "4i", 0.3108, 0, 0.2791], ["Al", "4i", 0.0638, 0, 0.665], ["Al", "4i", 0.1876, 0, 0.9679], ["Al", "4i", 0.1885, 0, 0.472], ["Al", "4i", 0.3118, 0, 0.7826], ["Al", "4i", 0.4353, 0, 0.5935], ["Al", "4i", 0.4394, 0, 0.0892]], "relaxed_in": "r²SCAN", "starting_structure": "a guess, made by putting other elements into another crystal's structure, and relaxing or resizing it with learned potentials"}, "ground_state": {"method": "r²SCAN", "program": "dft", "energy_above_hull_meV_per_atom": 56, "magnetic_order": "antiferromagnetic"}, "notes_on_the_results": {"notes": ["The plasma frequency is 3.48 eV along b, 2.20 at 17° from c and 1.79 at 17° from the normal to the bc plane, with a root mean square of 2.59. On their own k-mesh, these sums have 0.37 states per eV and atom at the Fermi level.", "The resistivity times λ is 15.3 × 10⁻¹⁶ Ω m² along b, 31.8 at 12° from c and 50.2 at 12° from the normal to the bc plane, with a harmonic mean of 25.7.", "The remaining notes are on the crystal's structure and ground state.", "The crystal lies 56 meV per atom above another structure of this formula, one from the Materials Project in space group I4/mmm."]}, "run_times": {"this_property": ["r²SCAN single point with band energies, 9 runs (32 atoms, 198 k-points, spin-polarised): from 33 s (bands at 46 k-points) to 3.1 min (bands at 326 k-points) on 16 vCPUs, summing to 14 min.", "BoltzTraP2, band interpolation and Boltzmann transport, 4 runs (32 atoms, 32 bands): from 3 s (46 irreducible k-points) to 8 s (891 irreducible k-points) on 4 vCPUs (Intel Xeon), summing to 20 s.", "Together these used 3.7 vCPU-hours."]}}